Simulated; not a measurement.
{"series": "Crystals of M(C15H27NSi)(C5H5)(Me) (C15H27NSi is Cc1c(C)c(C)[c-]([Si](C)(C)[N-]C(C)(C)C)c1C; C5H5 is c1cc[cH-]c1; Me is [CH3-])", "what_changes": "the metal M, or the crystal's form", "about": "These values are gathered from the members' own records, and the series may have further members that aren't given here. A pair of members is compared in the methods that have both. The methods disagree on it if two put it in opposite orders, each by more than any stated margin, and it's otherwise too close to tell if one is within that margin. Signs are counted likewise. A percentage is null where the mean size is within the margin. Agreement between methods doesn't show that they're right.", "quantities": [{"quantity": "the static energy of sublimation, in kJ/mol", "methods_and_checks": ["Plane-wave PAW DFT in VASP 6.6.1, at 520 eV, without spin–orbit coupling. rev-vdW-DF2 relaxed the crystal, with its cell and in its starting symmetry unless a mode at Γ proved clearly unstable, and the free molecule. r²SCAN-D4, r²SCAN+rVV10 and, in all but the dearest crystals, PBE0-D4 are single points on those structures. The compound is taken to stay this crystal and to evaporate whole: melting, other crystal forms, the loss of a ligand and decomposition weren't calculated, so a value doesn't show that it can be sublimed. In a check against measurements, rev-vdW-DF2 met our marks for enthalpies and temperatures, but missed our mark for changes between like compounds. They're mostly halides, carbonyls, cyclopentadienyls and β-diketonates, with no amide or alkoxide. Some vibrations, single points and gases' shapes were redone after its first scores. On 69 measured crystals the enthalpy's mean error was 13% in rev-vdW-DF2, 13% in r²SCAN-D4, 19% in r²SCAN+rVV10 and 11% in PBE0-D4, with biases of +8%, +3%, +17% and +3%. Part of that is the measurements', as two of one compound differ by 13% on average, in the 39 that have several. In rev-vdW-DF2 the change between 92 like pairs was off by 14 kJ/mol (81% of its mean size), with the right sign in 40 of the 53 changes of 10 kJ/mol or more. On 29, the kelvins at which a measured pressure is reached were off by 8%, 12%, 8% and 12%, in that order of methods, and the pressures by a mean 1.0, 1.6, 1.0 and 1.7 powers of ten. For the 16 metal-organics, hypothetical packings included, log10 of the calculated pressure over the measured one averaged +1.2, +1.9, +0.1 and +2.4, and 9 M(acac)3's entropies of sublimation were 12 to 20% too high, which r²SCAN+rVV10's high enthalpies offset. Hypothetical packings were off by 24% in 25 enthalpies and 15% in 6 temperatures, in rev-vdW-DF2. The worst temperature, ZrBr4's, was off by -44%."], "members": [{"member": "Zr(C15H27NSi)(C5H5)(Me) in Pna2_1, COD 7114117", "rev-vdW-DF2": 128.2, "r²SCAN-D4": 108.1, "r²SCAN+rVV10": 129.7, "PBE0-D4": 103.0}, {"member": "Hf(C15H27NSi)(C5H5)(Me) in Pna2_1, hypothetical, packed as its analogue in COD 7114117", "rev-vdW-DF2": 127.6, "r²SCAN-D4": 106.9, "r²SCAN+rVV10": 128.3, "PBE0-D4": 102.8}], "agreement": {"margin": 2.0, "all methods": {"on_each_member's_sign": {"agree": 2, "disagree": 0}, "on_each_pair's_order": {"agree": 0, "disagree": 0, "too_close_to_tell": 1}}, "r²SCAN-D4 against rev-vdW-DF2": {"on_each_member's_sign": {"agree": 2, "disagree": 0}, "on_each_pair's_order": {"agree": 0, "disagree": 0, "too_close_to_tell": 1}, "mean_difference": -20.4, "mean_absolute_difference_as_percent_of_the_mean_size": 15.9, "mean_absolute_difference_in_changes_between_members_as_percent_of_their_mean_size": null}, "r²SCAN+rVV10 against rev-vdW-DF2": {"on_each_member's_sign": {"agree": 2, "disagree": 0}, "on_each_pair's_order": {"agree": 0, "disagree": 0, "too_close_to_tell": 1}, "mean_difference": 1.1, "mean_absolute_difference_as_percent_of_the_mean_size": 0.9, "mean_absolute_difference_in_changes_between_members_as_percent_of_their_mean_size": null}, "PBE0-D4 against rev-vdW-DF2": {"on_each_member's_sign": {"agree": 2, "disagree": 0}, "on_each_pair's_order": {"agree": 0, "disagree": 0, "too_close_to_tell": 1}, "mean_difference": -25.0, "mean_absolute_difference_as_percent_of_the_mean_size": 19.5, "mean_absolute_difference_in_changes_between_members_as_percent_of_their_mean_size": null}}}]}